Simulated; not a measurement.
{"formula": "Bi7ScTi6O24", "space_group": "P1", "property": "refractive index and optical absorption", "method": {"name": "r²SCAN by independent particles, moved to HSE06's gap, without excitons, local fields, phonons or spin–orbit coupling", "program": "dft", "known_error": "In our tests on 54 crystals with direct gaps over 1.2 eV, it missed the refractive index measured below the gap by 3% on average, while Abbe numbers were about a quarter too high, and absorption near the edge was often only half the measured."}, "notes": ["If p, d or f levels of Bi form a band edge, spin–orbit coupling mixes them, which can brighten a weak or forbidden transition, though not one that parity forbids.", "The onsets share the error of HSE06's gap. In our tests on 25 oxides of early transition metals to which it gave 2 to 4 eV, HSE06 missed the measured gap, mostly an edge of absorption, by 0.4 eV on average, and was usually too wide."], "caution": "Some of these results are doubtful; see the notes after them.", "structure": {"cell": {"a": 5.334, "b": 5.403, "c": 16.968, "alpha": 80.85, "beta": 89.9, "gamma": 89.29}, "sites": [["Bi", "1a", 0, 0, 0], ["Bi", "1a", 0.0039, 0.1634, 0.7325], ["Bi", "1a", 0.0018, 0.8973, 0.2795], ["Bi", "1a", 0.0364, 0.3031, 0.4338], ["Bi", "1a", 0.5085, 0.8018, 0.4335], ["Bi", "1a", 0.5336, 0.6668, 0.734], ["Bi", "1a", 0.5436, 0.3976, 0.2788], ["Sc", "1a", 0.5339, 0.5139, -0.0001], ["Ti", "1a", 0.0268, 0.6843, 0.6059], ["Ti", "1a", 0.0326, 0.5289, 0.88], ["Ti", "1a", 0.0332, 0.4036, 0.1186], ["Ti", "1a", 0.5028, 0.0312, 0.881], ["Ti", "1a", 0.5068, 0.9033, 0.1177], ["Ti", "1a", 0.513, 0.1854, 0.6055], ["O", "1a", 0.0519, 0.7361, 0.5033], ["O", "1a", 0.1441, 0.4228, 0.9917], ["O", "1a", 0.1951, 0.0685, 0.1219], ["O", "1a", 0.1961, 0.2005, 0.8628], ["O", "1a", 0.2625, 0.9171, 0.6417], ["O", "1a", 0.2641, 0.0792, 0.361], ["O", "1a", 0.2765, 0.4159, 0.6436], ["O", "1a", 0.2777, 0.5795, 0.362], ["O", "1a", 0.3115, 0.7134, 0.8593], ["O", "1a", 0.3264, 0.5746, 0.1208], ["O", "1a", 0.4269, 0.895, 0.9923], ["O", "1a", 0.4851, 0.2374, 0.5029], ["O", "1a", 0.5912, 0.8426, 0.222], ["O", "1a", 0.5931, 0.0519, 0.7685], ["O", "1a", 0.6963, 0.2831, 0.9119], ["O", "1a", 0.7058, 0.1949, 0.0782], ["O", "1a", 0.7503, 0.892, 0.6322], ["O", "1a", 0.7642, 0.0773, 0.3612], ["O", "1a", 0.7765, 0.5779, 0.3605], ["O", "1a", 0.7882, 0.3917, 0.6301], ["O", "1a", 0.7912, 0.7577, 0.907], ["O", "1a", 0.7968, 0.6724, 0.0816], ["O", "1a", 0.941, 0.5456, 0.767], ["O", "1a", 0.9497, 0.34, 0.2235]], "relaxed_in": "r²SCAN", "starting_structure": "a guess, made by putting other elements into another crystal's structure, and relaxing or resizing it with learned potentials"}, "values": {"refractive_index_at_long_wavelengths": 2.35, "electronic_permittivity": 5.51, "refractive_index_at_589_nm": 2.43, "refractive_index_at_589_nm_by_polarisation": {"at 9° from b": 2.4, "nearly perpendicular to the ab plane": 2.43, "at 5° from a": 2.46}, "birefringence_at_long_wavelengths": 0.047, "birefringence_at_589_nm": 0.055, "abbe_number": 23, "onset_of_direct_absorption_at_1_per_μm_eV": 4.2, "onset_above_band_gap_eV": 0.62, "onset_of_direct_absorption_at_10_per_μm_eV": 4.57, "direct_absorption_at_589_nm_per_μm": 0, "efficiency_of_an_ideal_solar_cell_0.5_μm_thick_by_direct_absorption_percent": 0.0}, "ground_state": {"method": "r²SCAN", "program": "dft", "energy_above_hull_meV_per_atom": 7, "magnetic_order": "none"}, "notes_on_the_results": {"notes": ["Every transition is moved up by 1.08 eV, which makes the least direct gap 3.79 eV, as in HSE06. The band gap in HSE06 is 3.58 eV, and without phonons nothing is absorbed between the two.", "The transition across r²SCAN's least direct gap, at Γ, is forbidden or nearly so: its Kane energy 2|p|²/m is under 0.01 eV. The first transition at that point whose mean Kane energy is 1 eV or more lies 1.30 eV higher.", "Direct absorption that is under 1 per μm, but can still matter in a thick piece, begins at the least direct gap of 3.79 eV.", "The polarisations' onsets lie close together: their spread, from where one reaches 1 per μm to where all do, is 0.03 eV.", "Up to 11 eV, the mean ε₂, smoothed by 0.1 eV, has a peak of 8.8 at 8.0 eV.", "Spin–orbit coupling, which is left out, narrows the least direct gap by 0.40 eV, and may move the onsets by as much. A solar cell's efficiency could be far from this one.", "The remaining notes are on the crystal's structure and ground state.", "Without spin–orbit coupling, a wide gap in r²SCAN of an oxide of Bi is typically within about 10% of the measured edge of absorption."]}, "run_times": {"this_property": ["HSE06 single point with band energies (38 atoms, 30 k-points, bands at 7 k-points): 75 s on 32 vCPUs (AMD EPYC).", "r²SCAN single point with independent-particle optics (38 atoms, 40 k-points, 20-point k-mesh for the optics, 308 bands, k·p interpolation between the k-points): 91 s on 16 vCPUs (AMD EPYC).", "r²SCAN single point with independent-particle optics (38 atoms, 40 k-points, 1 k-point for the optics, 93 empty bands): 52 s on 16 vCPUs (AMD EPYC).", "Together these used 78 vCPU-minutes."]}}